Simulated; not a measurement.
{"formula": "Zr6RuSb2", "space_group": "P-62m", "property": "Mössbauer parameters", "of": {"nucleus": "99Ru"}, "method": {"name": "r²SCAN", "program": "dft", "known_error": "In our tests its isomer shifts missed 11 measured ones by 0.06 mm/s on average, of a range of 1.9."}, "notes": ["The parameters are for atoms at rest. Velocities are for the γ ray of 89.4 keV. The coupling is eQVzz, for the excited level's tabulated quadrupole moment Q of +231 mb (Stone, IAEA, INDC(NDS)-0833, 2021).", "The isomer shift is against Ru metal, from the density at the nucleus by a straight line that is fitted to the measured shifts of 11 sites. Four of those are complex ions, which we calculated in salts of our own choice. We haven't compared this nucleus's calculated couplings with measured ones.", "Spin–orbit coupling is left out, which can move the gradients at and beside Sb. In our tests it moved some heavy elements' by next to nothing, and Bi's in Bi₂Se₃ by over half."], "structure": {"cell": {"a": 7.874, "c": 3.649}, "sites": [["Zr", "3f", 0.4045, 0, 0], ["Zr", "3g", 0.7533, 0, 0.5], ["Ru", "1a", 0, 0, 0], ["Sb", "2d", "1/3", "2/3", 0.5]], "relaxed_in": "r²SCAN", "starting_structure": "a calculated one, made by putting other elements into a structure from the Materials Project or the Crystallography Open Database and relaxing it with the learned potential PET-OMat"}, "values": {"sites": {"Ru": {"isomer_shift_mm_per_s": 0.31, "quadrupole_coupling_mm_per_s": 1.3, "Vzz_1e21_V_per_m2": 16.8, "asymmetry": 0, "Vzz_axis": "along c"}}}, "ground_state": {"method": "r²SCAN", "program": "dft", "energy_above_hull_meV_per_atom": 7, "magnetic_order": "none"}, "notes_on_the_results": {"notes": ["By Löwdin's projections, Ru's d orbitals hold 7.39 electrons, and dxy + dx²−y² − (dxz + dyz)/2 − dz² is +0.03, with z along the axis of Vzz. These counts move charge from anions to cations, so they compare only between sites with like neighbours, and to about 0.03 electron. A positive imbalance makes Vzz more positive, but uneven p orbitals, which aren't counted, often outweigh it."]}, "run_times": {"this_property": ["r²SCAN single point with electric field gradients (9 atoms, 2,662 k-points): 22 s on 16 vCPUs (AMD EPYC).", "r²SCAN single point with electric field gradients (9 atoms, 1,088 k-points): 33 s on 4 vCPUs (AMD EPYC).", "r²SCAN single point (9 atoms, 686 k-points): 37 s on 4 vCPUs (AMD EPYC).", "Together these used 11 vCPU-minutes."]}}